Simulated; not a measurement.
{"series": "N between two crystals of Ir(111)", "what_changes": "its amount", "about": "These values are gathered from the members' own records, and the series may have further members that aren't given here. A pair of members is compared in the methods that have both. The methods disagree on it if two put it in opposite orders, each by more than any stated margin, and it's otherwise too close to tell if one is within that margin. Signs are counted likewise. A percentage is null where the mean size is within the margin. Agreement between methods doesn't show that they're right.", "quantities": [{"quantity": "the specific resistance at 300 K, in fΩ m²", "methods_and_checks": ["Landauer transmission at zero bias between perfect leads, by plane-wave DFT, with every method on one structure. The value is 1/G − (1/G₁ + 1/G₂)/2, where G₁ and G₂ are the ballistic conductances of the two leads alone. A join with foreign atoms is in the lowest form that was found with the conductors' faces free to rearrange, and not as a process would leave it. Leads of one conductor are aligned or twinned, so their clean join has no ordinary grain boundary and little or no resistance, whereas two conductors' has its own. Its values can differ twofold between nearly tied forms, or between repeats. This method missed its lab check. On sharp joins of 27 pairs of elemental metals, the main method differed from the resistances measured in cold, mostly sputtered multilayers by a factor of 1.8 on average, with 16 too high, and several off by over threefold. A magnet counted by a quarter of the sum of its two spins' resistances. Without the 4 pairs that mix most in those samples the mean factor was 1.6. Where two pairs' measurements differ by over 75%, it ordered them rightly 83% of the time. Through a layer of h-BN it was many orders of magnitude under the one measurement, whose transferred sheet may not have been in clean contact. We found no usable measurement for a conducting liner, a residue or a compound's join."], "members": [{"member": "about 3 N atoms per nm²", "note": "It has 3.5 per nm². From the bottom up, the repeat's layers of atoms around the N are 9 Ir / 9 Ir / 1 N / 1 N / 9 Ir / 9 Ir, with 2.2, 0.7, 0.9, 0.7 and 2.2 Å between their mean heights. The plane there that the fewest bonds between the leads' atoms cross has 76% as many as in the lower crystal, counting a bond as fading from 2.8 to 3.13 Å. Other forms, in r²SCAN: 0.265 (0.05 J/m² higher) and 0.292 (0.09 J/m² higher).", "r²SCAN": 0.266, "PBEsol": 0.256, "LAK": 0.278, "PBEsol+SOC": 0.287}, {"member": "about 7.5 N atoms per nm²", "note": "It has 6.9 per nm². From the bottom up, the repeat's layers of atoms around the N are 9 Ir / 9 Ir / 1 N / 3 N / 8 Ir / 9 Ir, with 2.3, 0.9, 0.8, 0.9 and 2.2 Å between their mean heights. The plane there that the fewest bonds between the leads' atoms cross has 35% as many as in the lower crystal, counting a bond as fading from 2.8 to 3.13 Å. Other forms, in r²SCAN: 0.63 (0.00 J/m² higher) and 0.631 (0.02 J/m² higher).", "r²SCAN": 0.643, "PBEsol": 0.611, "LAK": 0.681, "PBEsol+SOC": 0.649}, {"member": "about 12 N atoms per nm²", "note": "It has 12.1 per nm². From the bottom up, the repeat's layers of atoms around the N are 9 Ir / 9 Ir / 6 N / 1 N / 9 Ir / 9 Ir, with 2.3, 1.3, 0.7, 1.2 and 2.2 Å between their mean heights. One plane there is crossed by no bond of under 3.13 Å between the leads' atoms. Other forms, in r²SCAN: 1.13 (0.01 J/m² higher) and 1.09 (0.01 J/m² higher).", "r²SCAN": 1.04, "PBEsol": 0.956, "LAK": 1.15, "PBEsol+SOC": 1.02}], "agreement": {"margin": 0.02, "all methods": {"on_each_member's_sign": {"agree": 3, "disagree": 0}, "on_each_pair's_order": {"agree": 3, "disagree": 0}}, "PBEsol against r²SCAN": {"on_each_member's_sign": {"agree": 3, "disagree": 0}, "on_each_pair's_order": {"agree": 3, "disagree": 0}, "mean_difference": -0.042, "mean_absolute_difference_as_percent_of_the_mean_size": 6.5, "mean_absolute_difference_in_changes_between_members_as_percent_of_their_mean_size": 9.6}, "LAK against r²SCAN": {"on_each_member's_sign": {"agree": 3, "disagree": 0}, "on_each_pair's_order": {"agree": 3, "disagree": 0}, "mean_difference": 0.0533, "mean_absolute_difference_as_percent_of_the_mean_size": 8.2, "mean_absolute_difference_in_changes_between_members_as_percent_of_their_mean_size": 12.7}, "PBEsol+SOC against r²SCAN": {"on_each_member's_sign": {"agree": 3, "disagree": 0}, "on_each_pair's_order": {"agree": 3, "disagree": 0}, "mean_difference": 0.00233, "mean_absolute_difference_as_percent_of_the_mean_size": 2.4, "mean_absolute_difference_in_changes_between_members_as_percent_of_their_mean_size": 5.3}}}, {"quantity": "the least work of separation that was found, with the foreign atoms free to take either face, in J/m²", "methods_and_checks": ["Plane-wave DFT, at 0 K, with the other methods as single points. A join with foreign atoms is in the lowest form that was found with the conductors' faces free to rearrange, and not as a process would leave it. Leads of one conductor are aligned or twinned, so their clean join has no ordinary grain boundary and little or no resistance, whereas two conductors' has its own. Its values can differ twofold between nearly tied forms, or between repeats. The work of separation is the least that was found for a cut at the join, with the foreign atoms free to take any place on either face, so a fast crack may need more. The leads' atoms only relax after each such move, though that can rebuild a face. None comes from or goes to the bulk on parting, so the faces keep any vacancies of the join. Works of adhesion missed our lab check, on 12 similar pairs, nearly all with Cu. Clean cells at 0 K differed from the measurements, most of which were made hot, by 99% of their size on average (10 too high)."], "members": [{"member": "about 3 N atoms per nm²", "note": "It has 3.5 per nm². From the bottom up, the repeat's layers of atoms around the N are 9 Ir / 9 Ir / 1 N / 1 N / 9 Ir / 9 Ir, with 2.2, 0.7, 0.9, 0.7 and 2.2 Å between their mean heights. The plane there that the fewest bonds between the leads' atoms cross has 76% as many as in the lower crystal, counting a bond as fading from 2.8 to 3.13 Å.", "r²SCAN": 3.47, "PBEsol": 3.69, "RPBE": 2.62}, {"member": "about 7.5 N atoms per nm²", "note": "It has 6.9 per nm². From the bottom up, the repeat's layers of atoms around the N are 9 Ir / 9 Ir / 1 N / 3 N / 8 Ir / 9 Ir, with 2.3, 0.9, 0.8, 0.9 and 2.2 Å between their mean heights. The plane there that the fewest bonds between the leads' atoms cross has 35% as many as in the lower crystal, counting a bond as fading from 2.8 to 3.13 Å.", "r²SCAN": 2.73, "PBEsol": 2.89, "RPBE": 1.88}, {"member": "about 12 N atoms per nm²", "note": "It has 12.1 per nm². From the bottom up, the repeat's layers of atoms around the N are 9 Ir / 9 Ir / 6 N / 1 N / 9 Ir / 9 Ir, with 2.3, 1.3, 0.7, 1.2 and 2.2 Å between their mean heights. One plane there is crossed by no bond of under 3.13 Å between the leads' atoms.", "r²SCAN": 2.15, "PBEsol": 2.23, "RPBE": 1.18}], "agreement": {"margin": 0.05, "all methods": {"on_each_member's_sign": {"agree": 3, "disagree": 0}, "on_each_pair's_order": {"agree": 3, "disagree": 0}}, "PBEsol against r²SCAN": {"on_each_member's_sign": {"agree": 3, "disagree": 0}, "on_each_pair's_order": {"agree": 3, "disagree": 0}, "mean_difference": 0.153, "mean_absolute_difference_as_percent_of_the_mean_size": 5.5, "mean_absolute_difference_in_changes_between_members_as_percent_of_their_mean_size": 10.6}, "RPBE against r²SCAN": {"on_each_member's_sign": {"agree": 3, "disagree": 0}, "on_each_pair's_order": {"agree": 3, "disagree": 0}, "mean_difference": -0.89, "mean_absolute_difference_as_percent_of_the_mean_size": 32.0, "mean_absolute_difference_in_changes_between_members_as_percent_of_their_mean_size": 9.1}}}]}